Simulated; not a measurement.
{"formula": "MoNi2Pd6", "space_group": "C2/m", "property": "Bader charges", "method": {"name": "r²SCAN, with Bader's analysis of the density", "program": "our DFT code", "known_error": "In our tests on over 100 crystals, our DFT code's and VASP's mean charges of an element differed by 0.01 e in the median, and by about 0.3 e at most, in perchlorates, where our DFT code's match a calculation with all the electrons."}, "notes": ["Sites are numbered by element in the order of the structure's list, and are given only where an element's atoms differ by 0.05 e or more.", "A Bader charge is not an oxidation state: in a salt it's usually smaller, and in an alloy it also counts how the atoms share the space.", "Our own script averages the atoms' charges, and gives any maximum of the density on a bond between two like atoms of a non-metal or metalloid to those atoms.", "Electrons between the atoms, as in an electride, count as an atom's unless the density has a maximum there.", "The remaining notes are on the crystal's structure and ground state.", "r²SCAN can give a metal moments that are too large, or that the real one lacks, and can choose the wrong order."], "caution": "The crystal's structure or ground state is in some doubt; see the notes after the results.", "structure": {"cell": {"a": 11.745, "b": 2.725, "c": 8.129, "beta": 103.88}, "sites": [["Mo", "2a", 0, 0, 0], ["Ni", "4i", 0.3381, 0, 0.7869], ["Pd", "4i", 0.0072, 0, 0.3265], ["Pd", "4i", 0.3283, 0, 0.4364], ["Pd", "4i", 0.3337, 0, 0.1091]], "relaxed_in": "r²SCAN", "starting_structure": "a calculated one from the Alexandria database"}, "values": {"mean_charges_e": {"Mo": 0.85, "Ni": 0.08, "Pd": -0.17}, "charges_of_unlike_sites_e": {"Pd1": -0.16, "Pd2": -0.12, "Pd3": -0.23}, "mean_basin_volumes_Å3": {"Mo": 13.3, "Ni": 11.5, "Pd": 15.0}}, "ground_state": {"method": "r²SCAN", "program": "our DFT code", "energy_above_hull_meV_per_atom": 81, "magnetic_order": "antiferromagnetic", "kind_of_order_is_decided_in_this_method": false}, "notes_on_the_results": {"notes": ["The remaining notes are on the crystal's structure and ground state.", "The magnetic order is undecided, since the lowest states are too close to rank with confidence."]}, "run_times": {"this_property": ["Our DFT code, r²SCAN single point with Bader charges (18 atoms, 432 k-points, spin-polarised): 1.7 min on 16 vCPUs (AMD EPYC)."]}}